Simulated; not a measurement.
{"formula": "Li4GeO4", "space_group": "Cmcm", "property": "point defect", "of": {"defect": "interstitial Li"}, "method": {"name": "DD-RSH-CAM supercell at one k-point, with the atoms held where r²SCAN left them after a search in PBEsol, and corrected for its size", "program": "VASP 6.6.1, with our DFT code for the band gap and the permittivities, and pydefect 0.10.1 for the correction"}, "notes": ["Charges from +1 to −1 were calculated, in a supercell of 72 atoms whose images lie 9.5 Å apart. There, at one mean-value k-point, away from Γ, VASP relaxed seven defect structures with PBEsol, and then, with r²SCAN, the best at each charge that the defect held. A relaxation stops, often at its first step in the second functional, once it is predicted to gain under 4 meV more in the first or 8 meV in the second, and that gain is counted. One that runs out of steps may have up to 50 meV left. The size correction (after Kumagai and Oba) uses a static permittivity of 6.5 to 7.4 by axis.", "VASP then ran DD-RSH-CAM on four of the defect's structures and on the perfect cell, with the atoms held. Those are the states that were stable in r²SCAN or might become so, and the hybrid hasn't tested any other charge. The valence-band top is the perfect cell's highest level, moved by r²SCAN's step from its k-point to the true top, and the gap of 8.7 eV is DD-RSH-CAM's by our DFT code. DD-RSH-CAM's share of exact exchange falls from 100% at short range to 36% at long range, which is the inverse of the crystal's electronic permittivity, and is half way between at 0.3 Å.", "Only its likeliest places were calculated, so a lower one may have been missed. Only the nearest neighbours are listed, so longer bonds may be left out.", "In our tests on nine oxides of Zn, Cd or main-group metals, DD-RSH-CAM's gap was always wider than the measured one, by 0.7 eV on average. So this gap may be too wide, and levels may lie nearer one edge or both than is given.", "The remaining notes are on the crystal's structure and ground state.", "The gap in r²SCAN is typically 20 to 30% too narrow, by our tests."], "caution": "Some of these results are doubtful; see the notes after them.", "structure": {"cell": {"a": 7.754, "b": 7.307, "c": 6.038}, "sites": [["Li", "8e", 0.1612, 0, 0], ["Li", "8g", 0.1474, 0.2721, 0.25], ["Ge", "4c", 0, 0.6601, 0.25], ["O", "8f", 0, 0.2042, 0.5067], ["O", "8g", 0.1951, 0.5366, 0.25]], "relaxed_in": "r²SCAN", "starting_structure": "a measured one from the Crystallography Open Database"}, "values": {"host_band_gap_eV": 8.66, "stable_charges": null, "transition_levels": null}, "ground_state": {"method": "r²SCAN", "program": "our DFT code", "energy_above_hull_meV_per_atom": 0, "magnetic_order": "none"}, "notes_on_the_results": {"notes": ["The study in r²SCAN has these doubts. At a charge of 0 the electron is loosely trapped. In our tests such ones came out up to 1.1 eV deeper than in HSE06, so that charge's energy and levels aren't settled. A charge more negative than 0 would be unusual for this defect, and isn't counted. Whether a charge more negative than 0 is stable isn't known, since that turns on an energy that this method can't give. The hybrid ran only on its structures, so a level beside a charge of −1 isn't settled here either.", "As the Fermi level rises through the gap, the defect's charge seems to go from +1 to −1. (+1/−1) isn't settled, and came out 7.44 eV above the valence-band top and 1.21 eV below the conduction-band bottom. It takes more than one electron at once (negative U), and there the charge 0 lies 0.24 eV higher.", "Counting from the valence-band top, the study from r²SCAN's energies, in HSE06's gap of 6.2 eV, has (+1/0) at 4.96 eV; (0/−1) unsettled at 5.96 eV. That puts (+1/0) 1.23 eV below HSE06's conduction-band bottom. That study's energy at a charge of 0 isn't plain r²SCAN's, whose self-interaction tends to spread a carrier. The trapped electron's energy is taken from its orbital, as calculated in the same structure without that carrier. Not all of that study's levels are settled.", "At a charge of +1, it has 6 O at 2.03 to 2.29 Å and 6 Li at 2.13 to 2.37 Å. At a charge of −1, it has 3 O at 1.85 to 2.01 Å and 1 Ge at 2.24 Å.", "At a charge of −1, DD-RSH-CAM leaves a force of 1.0 eV/Å, net of any in the perfect cell, on an atom, so that state might gain up to some tenths of an eV by relaxing. With self-interaction taken out, the study in r²SCAN traps an electron 1.23 eV from the conduction-band bottom, at a charge of 0. Methods can differ by half an eV or more on such a carrier, even on one structure.", "At a charge of −1 the defect has more electrons than its kind usually holds. The extra electrons may be trapped on the host's atoms beside it, and no run shows whether they would be lower if trapped far away.", "The remaining notes are on the crystal's structure and ground state.", "Learned potentials relaxed some other structures of this formula and put them higher, and DFT didn't calculate them, so one may still be lower."], "on_the_method": {"known_error": "This sort of defect wasn't checked systematically, but donors' levels deeper than 0.1 eV were 0.4 eV from measured ones on average, and anion vacancies' 0.2 eV."}}, "run_times": {"this_property": ["Our DFT code, r²SCAN DFPT permittivity and Born charges with their ground state (18 atoms, 60 k-points, further k-points of its own for the field's response): 8 s on 16 vCPUs (AMD EPYC).", "Our DFT code, RPA@r²SCAN dielectric matrix at one q-point with its ground state (18 atoms, 4 k-points, 714 empty bands, 150 eV screening cutoff): 14 s on 16 vCPUs (AMD EPYC).", "Our DFT code, DD-RSH-CAM single point (18 atoms, 32 k-points): 26 s on 16 vCPUs (AMD EPYC).", "Our DFT code, r²SCAN single point (18 atoms, 60 k-points): 8 s on 4 vCPUs (Intel Xeon 6975P-C).", "Our DFT code, HSE06 single point (18 atoms, 32 k-points): 9 s on 16 vCPUs (AMD EPYC 9R45).", "Our DFT code, r²SCAN single point with band energies (18 atoms, 108 k-points, bands at 4 k-points): 9 s on 4 vCPUs (Intel Xeon 6975P-C).", "Our DFT code, r²SCAN DFPT Γ-point phonons, permittivity and Born charges with their ground state (18 atoms, 60 k-points, further k-points of its own for the field's response): 24 s on 16 vCPUs (AMD EPYC).", "pydefect, finite-size charge corrections, 12 runs: 2 to 4 s each on 4 vCPUs, summing to 30 s.", "Its runs, timed or not, include those on the perfect crystal, and the semilocal search for the defect's structures."]}}